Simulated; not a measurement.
{"material": "NaNb₀.₂₅Sb₀.₇₅O₃/K₀.₅Na₀.₅Nb₀.₅Sb₀.₅O₃ on SrTiO₃(001)", "family": "junctions of perovskite oxides", "design": {"substrate": "SrTiO3", "face": "001", "first": "NaNb0.25Sb0.75O3", "second": "K0.5Na0.5Nb0.5Sb0.5O3"}, "junction": "NaNb₀.₂₅Sb₀.₇₅O₃/K₀.₅Na₀.₅Nb₀.₅Sb₀.₅O₃ on SrTiO₃(001)", "structure": "perovskite", "substrate": "SrTiO₃", "face": "(001)", "method": {"program": "dft", "version": "0.2.0 for most permittivities and relaxations of superlattices", "settings": "PAW at 520 eV. Each layer is relaxed in r²SCAN as a strained bulk crystal. Its band edges are those of a dielectric-dependent hybrid, which is PBE0 with its share of exact exchange set once to the inverse of the layer's electronic permittivity in r²SCAN. r²SCAN adds the shifts from a finer k-mesh and from spin–orbit coupling. The potentials at the atoms of an r²SCAN superlattice line up the two layers, whose middles are held while the interfaces relax, and the barriers are the mean of its two interfaces'."}, "check_against_measurements": {"summary": "The barrier for holes was compared with five measured junctions (Schafranek et al., 2011; Treske et al., 2015; Baniecki et al., 2017; Kim et al., 2019; Hoffmann et al., 2026), which are too few for a verdict. Two of the five are photoemission values that their authors think 0.3 and 0.4 eV too small, and two more junctions were left out since laboratories disagree. Its mean error was 0.58 eV in a value, more than the measured values' mean size of 0.34 eV, and 0.43 eV in a change between two junctions, which beats predicting no change (0.73 eV) only through one of the five. Two barriers calculated as 1.1 eV were measured as 0.16 and 0.30 eV, and one calculated as −0.54 eV as 0.15 eV. HSE06, which hadn't been chosen beforehand, did better on the same five, with 0.37 eV in a value and 0.16 eV in a change. The barrier for electrons did worse than predicting no change, with a mean error of 1.2 eV on six junctions, whose values were derived from valence offsets and gaps, or from tunnelling fits that their authors call underestimates (Kim et al., 2017 and 2019; Cho et al., 2021). Alloys and the gaps are unchecked.", "properties": {"barrier for holes": {"bar": "missed, with too few cases, an error in a change of 0.43 eV, against a bar of 0.35 and 0.73 for predicting no change, and an error in a value of 0.58 eV, against a bar of 0.17", "least_change_taken_as_resolved": "0.75 eV"}}, "failed": {"barrier for electrons": "an error in a change of 0.83 eV, against a bar of 0.13 and 0.27 for predicting no change"}}, "warnings": "An alloy is one small ordered cell, the interfaces are undoped, and the atoms don't vibrate. Whether a layer could be grown, or would relax its strain, separate or take another structure, is untested. Each bulk layer keeps a centre of inversion, so a ferroelectric is calculated unpolarised. The superlattice's free planes can polarise. In five junctions with a titanate, barring their moves in the plane changed the r²SCAN line-up by up to 0.05 eV. Relaxed in the DFT code's r²SCAN, eleven alloys' lattice constants lay from 0.1% below to 0.8% above the interpolated ones, so an alloy's strains can be out by that much. Two B cations in equal amounts are in rock-salt order, whose gap may be far from a random alloy's. The layers share an AO plane at one interface and a BO₂ plane at the other, and the barriers are the mean of the two. Those planes leave no charge even where the cations' valences differ, so any electron gas is left out.", "definitions": "The barrier for electrons is the second layer's conduction edge less the first's, and that for holes is the first's valence edge less the second's. Of the four methods, the last is the result, and the only one that the check against measurements speaks of. The substrate only sets the lattice in the plane. Strain is positive under tension, against a lattice that in an alloy is interpolated linearly between calculated ones.", "barriers_from_the_first_layer_into_the_second_eV": {"r²SCAN": {"electrons": 0.668, "holes": -0.038}, "HSE06": {"electrons": 0.764, "holes": -0.078}, "dielectric-dependent hybrid": {"electrons": 0.749, "holes": -0.131}, "that hybrid with spin–orbit coupling": {"electrons": 0.746, "holes": -0.132}}, "calculated_alignment": "staggered (type II)", "layers": [{"material": "NaNb₀.₂₅Sb₀.₇₅O₃", "is_an_ordered_model_of_an_alloy": true, "strains_along_the_cell_vectors_in_the_plane_percent": [1.51, 1.51], "principal_strains_in_the_plane_percent": [1.51, 1.51], "strain_along_the_growth_percent": -0.35, "mean_bonds_A": {"Nb–O": 1.984, "Sb–O": 1.989}, "mean_B_O_B_angles_degrees": {"in the plane": 156.2, "across the plane": 153.2}, "electronic_permittivity_r2scan": 4.16, "share_of_exact_exchange": 0.24, "orbitals_of_the_edges_r2scan": {"valence": {"O 2p": 0.996}, "conduction": {"O 2s": 0.179, "O 2p": 0.353, "Nb 5s": 0.018, "Nb 4d": 0.025, "Sb 5s": 0.371, "Na 3s": 0.051}}, "gap_eV": {"r²SCAN": 2.662, "HSE06": 3.641, "dielectric-dependent hybrid": 4.292, "that hybrid with spin–orbit coupling": 4.298}, "structure_before_relaxing_A": {"symbols": ["O", "O", "O", "O", "O", "O", "O", "O", "O", "O", "O", "O", "Nb", "Sb", "Sb", "Sb", "Na", "Na", "Na", "Na"], "cell": [[5.524, 0.0, 0.0], [0.0, 5.524, 0.0], [0.0, 0.0, 7.628241]], "positions": [[1.2429, 1.5191, -0.190685], [4.0049, 1.2429, 0.190685], [1.5191, 4.2811, -0.190685], [4.2811, 4.0049, 0.190685], [0.27623, 0.0, 1.90706], [2.48577, 2.762, 1.90706], [1.2429, 1.5191, 4.004805], [4.0049, 1.2429, 3.623436], [1.5191, 4.2811, 4.004805], [4.2811, 4.0049, 3.623436], [-0.27623, 0.0, 5.721181], [3.03823, 2.762, 5.721181], [0.0, 0.0, 0.0], [2.762, 2.762, 0.0], [0.0, 0.0, 3.814121], [2.762, 2.762, 3.814121], [2.762, 0.0, 1.90706], [0.0, 2.762, 1.90706], [2.762, 0.0, 5.721181], [0.0, 2.762, 5.721181]]}, "structure_after_relaxing_A": {"symbols": ["O", "O", "O", "O", "O", "O", "O", "O", "O", "O", "O", "O", "Nb", "Sb", "Sb", "Sb", "Na", "Na", "Na", "Na"], "cell": [[5.524, 0.0, 0.0], [0.0, 5.524, 0.0], [-0.004076, 0.007361, 7.669797]], "positions": [[1.215565, 1.550145, 7.383139], [3.975216, 1.222099, 0.296937], [1.544708, 4.309263, 7.372859], [4.304359, 3.981216, 0.286658], [0.416611, 0.070427, 1.924994], [2.281982, 2.874966, 1.92091], [1.166583, 1.592924, 4.168398], [3.926509, 1.180413, 3.483815], [1.593414, 4.350948, 4.185981], [4.353341, 3.938437, 3.501399], [5.103313, -0.063065, 5.744802], [3.237942, 2.656395, 5.748887], [-0.0, 0.0, -0.0], [2.762, 2.762, -0.0], [-0.002038, 0.003681, 3.834898], [2.759962, 2.765681, 3.834898], [2.79134, -0.157725, 1.90842], [-0.04642, 2.60952, 1.912166], [2.728584, 0.165086, 5.761377], [0.042344, 2.921842, 5.757631]]}}, {"material": "K₀.₅Na₀.₅Nb₀.₅Sb₀.₅O₃", "is_an_ordered_model_of_an_alloy": true, "strains_along_the_cell_vectors_in_the_plane_percent": [-0.36, -0.36], "principal_strains_in_the_plane_percent": [-0.36, -0.36], "strain_along_the_growth_percent": 1.01, "mean_bonds_A": {"Nb–O": 1.972, "Sb–O": 1.967}, "mean_B_O_B_angles_degrees": {"in the plane": 169.9, "across the plane": 171.3}, "electronic_permittivity_r2scan": 4.32, "share_of_exact_exchange": 0.232, "orbitals_of_the_edges_r2scan": {"valence": {"O 2p": 0.999}, "conduction": {"O 2s": 0.189, "O 2p": 0.122, "Nb 4d": 0.383, "Sb 5s": 0.299}}, "gap_eV": {"r²SCAN": 3.293, "HSE06": 4.328, "dielectric-dependent hybrid": 4.91, "that hybrid with spin–orbit coupling": 4.912}, "structure_before_relaxing_A": {"symbols": ["O", "O", "O", "O", "O", "O", "O", "O", "O", "O", "O", "O", "Nb", "Sb", "Sb", "Nb", "K", "Na", "K", "Na"], "cell": [[5.524, 0.0, 0.0], [0.0, 5.524, 0.0], [0.0, 0.0, 7.857019]], "positions": [[1.2429, 1.5191, -0.196435], [4.0049, 1.2429, 0.196435], [1.5191, 4.2811, -0.196435], [4.2811, 4.0049, 0.196435], [0.276186, 0.0, 1.964255], [2.485814, 2.762, 1.964255], [1.2429, 1.5191, 4.124945], [4.0049, 1.2429, 3.732074], [1.5191, 4.2811, 4.124945], [4.2811, 4.0049, 3.732074], [-0.276186, 0.0, 5.892764], [3.038186, 2.762, 5.892764], [0.0, 0.0, 0.0], [2.762, 2.762, 0.0], [0.0, 0.0, 3.928509], [2.762, 2.762, 3.928509], [2.762, 0.0, 1.964255], [0.0, 2.762, 1.964255], [2.762, 0.0, 5.892764], [0.0, 2.762, 5.892764]]}, "structure_after_relaxing_A": {"symbols": ["O", "O", "O", "O", "O", "O", "O", "O", "O", "O", "O", "O", "Nb", "Sb", "Sb", "Nb", "K", "Na", "K", "Na"], "cell": [[5.524, 0.0, 0.0], [0.0, 5.524, 0.0], [8.8e-05, -0.000654, 7.919286]], "positions": [[1.266658, 1.501222, 7.769583], [4.057203, 1.295512, 0.000748], [1.466885, 4.227834, 7.918538], [4.257431, 4.022123, 0.149703], [0.08132, 0.126164, 1.982089], [2.631977, 2.683467, 1.977502], [1.260645, 1.494672, 4.10933], [4.058, 1.295366, 3.955548], [1.466088, 4.227979, 3.963738], [4.263443, 4.028674, 3.809957], [5.442768, -0.126819, 5.937198], [2.892111, 2.839879, 5.941785], [0.0, 0.0, -0.0], [2.762, 2.762, -0.0], [4.4e-05, -0.000327, 3.959643], [2.762044, 2.761673, 3.959643], [2.77959, -0.018279, 1.979885], [0.025076, 2.736157, 1.979694], [2.744498, 0.017624, 5.939402], [-0.024988, 2.787189, 5.939593]]}}], "superlattice": {"thicknesses_A": {"K₀.₅Na₀.₅Nb₀.₅Sb₀.₅O₃": 21.8, "NaNb₀.₂₅Sb₀.₇₅O₃": 24.9}, "atoms_held": [1, 3, 6, 8, 11, 14, 17, 20, 23, 26, 29, 31, 34, 36, 39, 42, 45, 48, 51, 53, 56, 59, 63, 66, 70, 73, 76, 79, 82, 85, 89, 92, 95, 98, 102, 105, 108, 111, 115, 118], "structure_before_relaxing_A": {"symbols": ["O", "O", "O", "O", "O", "O", "O", "O", "O", "O", "O", "O", "O", "O", "O", "O", "O", "O", "O", "O", "O", "O", "O", "O", "O", "O", "O", "O", "O", "O", "O", "O", "O", "Nb", "Nb", "Nb", "Sb", "Sb", "Sb", "Sb", "Sb", "Nb", "Nb", "Nb", "K", "K", "K", "Na", "Na", "Na", "K", "K", "Na", "Na", "Na", "O", "O", "O", "O", "O", "O", "O", "O", "O", "O", "O", "O", "O", "O", "O", "O", "O", "O", "O", "O", "O", "O", "O", "O", "O", "O", "O", "O", "O", "O", "O", "O", "O", "O", "O", "O", "O", "O", "O", "Nb", "Nb", "Nb", "Sb", "Sb", "Sb", "Sb", "Sb", "Sb", "Sb", "Sb", "Sb", "Sb", "Na", "Na", "Na", "Na", "Na", "Na", "Na", "Na", "Na", "Na", "Na", "Na", "Na"], "cell": [[5.524, 0.0, 0.0], [0.0, 5.524, 0.0], [-0.013005, 0.022125, 46.704877]], "positions": [[1.253565, 1.524001, 46.555174], [1.266658, 1.501222, 7.769583], [1.266746, 1.500568, 15.688869], [4.057291, 1.294858, 7.920034], [4.057379, 1.294204, 15.83932], [1.453792, 4.250613, 46.704128], [1.466885, 4.227834, 7.918538], [1.466973, 4.22718, 15.837824], [4.257519, 4.021469, 8.068989], [4.257607, 4.020815, 15.988275], [0.08132, 0.126164, 1.982089], [0.081408, 0.12551, 9.901375], [0.081496, 0.124856, 17.820661], [2.631977, 2.683467, 1.977502], [2.632065, 2.682813, 9.896788], [2.632153, 2.682159, 17.816074], [1.260645, 1.494672, 4.10933], [1.260733, 1.494018, 12.028616], [1.260821, 1.493364, 19.947902], [4.058, 1.295366, 3.955548], [4.058088, 1.294712, 11.874834], [4.058176, 1.294058, 19.79412], [1.466088, 4.227979, 3.963738], [1.466176, 4.227325, 11.883024], [1.466264, 4.226671, 19.80231], [4.263443, 4.028674, 3.809957], [4.263531, 4.02802, 11.729243], [4.263619, 4.027366, 19.648529], [5.442768, 5.397181, 5.937198], [5.442856, 5.396527, 13.856484], [2.892111, 2.839879, 5.941785], [2.892199, 2.839225, 13.861071], [2.892287, 2.838571, 21.780357], [-0.0, 0.0, -0.0], [8.8e-05, 5.523346, 7.919286], [0.000176, 5.522692, 15.838572], [2.762088, 2.761346, 7.919286], [2.762176, 2.760692, 15.838572], [4.4e-05, 5.523673, 3.959643], [0.000132, 5.523019, 11.878929], [0.00022, 5.522365, 19.798215], [2.762044, 2.761673, 3.959643], [2.762132, 2.761019, 11.878929], [2.76222, 2.760365, 19.798215], [2.77959, 5.505721, 1.979885], [2.779678, 5.505067, 9.899171], [2.779766, 5.504413, 17.818457], [0.025076, 2.736157, 1.979694], [0.025164, 2.735503, 9.89898], [0.025252, 2.734849, 17.818266], [2.744498, 0.017624, 5.939402], [2.744586, 0.01697, 13.858688], [5.499012, 2.787189, 5.939593], [5.4991, 2.786535, 13.858879], [5.499188, 2.785881, 21.778165], [1.218864, 1.542826, 23.408828], [1.214788, 1.550187, 31.078625], [1.210712, 1.557548, 38.748422], [3.974439, 1.222141, 23.992423], [3.970363, 1.229502, 31.66222], [3.966287, 1.236863, 39.332017], [3.975216, 1.222099, 0.296937], [1.548007, 4.301944, 23.398548], [1.543931, 4.309305, 31.068345], [1.539855, 4.316666, 38.738142], [4.303582, 3.981258, 23.982144], [4.299506, 3.988619, 31.651941], [4.29543, 3.99598, 39.321738], [4.304359, 3.981216, 0.286658], [0.415834, 0.070469, 25.62048], [0.411758, 0.07783, 33.290277], [0.407682, 0.085191, 40.960074], [2.281205, 2.875008, 25.616396], [2.277129, 2.882369, 33.286193], [2.273053, 2.88973, 40.95599], [1.165806, 1.592966, 27.863884], [1.16173, 1.600327, 35.533681], [1.157654, 1.607688, 43.203478], [3.925732, 1.180455, 27.179301], [3.921656, 1.187816, 34.849098], [3.91758, 1.195177, 42.518895], [1.592637, 4.35099, 27.881467], [1.588561, 4.358351, 35.551264], [1.584485, 4.365712, 43.221061], [4.352564, 3.938479, 27.196885], [4.348488, 3.94584, 34.866682], [4.344412, 3.953201, 42.536479], [5.106612, 5.453616, 21.770491], [5.102536, 5.460977, 29.440288], [5.09846, 5.468338, 37.110085], [5.094384, 5.475699, 44.779882], [3.237165, 2.656437, 29.444373], [3.233089, 2.663798, 37.11417], [3.229013, 2.671159, 44.783967], [-0.000777, 5.524042, 23.695486], [-0.004853, 5.531403, 31.365283], [-0.008929, 5.538764, 39.03508], [2.761223, 2.762042, 23.695486], [2.757147, 2.769403, 31.365283], [2.753071, 2.776764, 39.03508], [2.762, 2.762, 0.0], [-0.002815, 5.527723, 27.530384], [-0.006891, 5.535084, 35.200181], [-0.010967, 5.542445, 42.869978], [2.759185, 2.765723, 27.530384], [2.755109, 2.773084, 35.200181], [2.751033, 2.780445, 42.869978], [2.790563, 5.366317, 25.603906], [2.786487, 5.373678, 33.273703], [2.782411, 5.381039, 40.9435], [5.476803, 2.609562, 25.607652], [5.472727, 2.616923, 33.277449], [5.468651, 2.624284, 40.947246], [2.731883, 0.157767, 21.787066], [2.727807, 0.165128, 29.456863], [2.723731, 0.172489, 37.12666], [2.719655, 0.17985, 44.796457], [0.041567, 2.921884, 29.453117], [0.037491, 2.929245, 37.122914], [0.033415, 2.936606, 44.792711]]}, "structure_after_relaxing_A": {"symbols": ["O", "O", "O", "O", "O", "O", "O", "O", "O", "O", "O", "O", "O", "O", "O", "O", "O", "O", "O", "O", "O", "O", "O", "O", "O", "O", "O", "O", "O", "O", "O", "O", "O", "Nb", "Nb", "Nb", "Sb", "Sb", "Sb", "Sb", "Sb", "Nb", "Nb", "Nb", "K", "K", "K", "Na", "Na", "Na", "K", "K", "Na", "Na", "Na", "O", "O", "O", "O", "O", "O", "O", "O", "O", "O", "O", "O", "O", "O", "O", "O", "O", "O", "O", "O", "O", "O", "O", "O", "O", "O", "O", "O", "O", "O", "O", "O", "O", "O", "O", "O", "O", "O", "O", "Nb", "Nb", "Nb", "Sb", "Sb", "Sb", "Sb", "Sb", "Sb", "Sb", "Sb", "Sb", "Sb", "Na", "Na", "Na", "Na", "Na", "Na", "Na", "Na", "Na", "Na", "Na", "Na", "Na"], "cell": [[5.524, 0.0, 0.0], [0.0, 5.524, 0.0], [-0.013005, 0.022125, 46.704877]], "positions": [[1.263169, 1.530288, 46.490039], [1.266658, 1.501222, 7.769583], [1.258804, 1.499947, 15.669546], [4.057291, 1.294858, 7.920034], [4.054469, 1.295955, 15.873161], [1.540667, 4.308792, 46.511327], [1.466885, 4.227834, 7.918538], [1.459667, 4.225372, 15.809331], [4.257519, 4.021469, 8.068989], [4.248931, 4.021481, 16.001532], [0.161931, 0.094369, 1.993606], [0.081408, 0.12551, 9.901375], [0.143145, 0.113775, 17.821259], [2.522349, 2.717018, 1.977308], [2.632065, 2.682813, 9.896788], [2.545425, 2.703307, 17.821046], [1.264554, 1.482405, 4.136448], [1.260733, 1.494018, 12.028616], [1.234657, 1.525494, 20.017658], [4.064991, 1.303135, 3.905531], [4.058088, 1.294712, 11.874834], [4.0042, 1.225213, 19.710213], [1.456054, 4.216435, 4.019759], [1.466176, 4.227325, 11.883024], [1.553688, 4.297959, 19.977697], [4.251176, 4.030277, 3.795578], [4.263531, 4.02802, 11.729243], [4.346697, 3.951119, 19.552274], [5.421688, 5.404291, 5.939108], [5.442856, 5.396527, 13.856484], [2.914062, 2.828809, 5.941791], [2.892199, 2.839225, 13.861071], [3.097764, 2.768249, 21.74954], [-0.006644, 0.009818, 0.016204], [8.8e-05, 5.523346, 7.919286], [0.003648, 5.51643, 15.837899], [2.762088, 2.761346, 7.919286], [2.753613, 2.757529, 15.843837], [-0.00195, 5.517239, 3.963755], [0.000132, 5.523019, 11.878929], [0.008995, 5.515593, 19.795473], [2.747987, 2.760072, 3.960553], [2.762132, 2.761019, 11.878929], [2.795283, 2.751921, 19.805143], [2.775427, 5.484208, 1.991659], [2.779678, 5.505067, 9.899171], [2.779669, 5.481378, 17.814088], [0.009654, 2.70219, 2.021539], [0.025164, 2.735503, 9.89898], [0.021614, 2.698529, 17.785512], [2.747011, 0.018724, 5.941522], [2.744586, 0.01697, 13.858688], [5.493281, 2.785948, 5.945653], [5.4991, 2.786535, 13.858879], [5.540462, 2.856238, 21.709353], [1.197315, 1.572012, 23.390281], [1.214788, 1.550187, 31.078625], [1.210085, 1.559084, 38.744708], [3.957082, 1.207885, 23.913985], [3.970363, 1.229502, 31.66222], [3.964916, 1.236403, 39.331507], [4.039902, 1.256729, 0.149752], [1.576404, 4.335403, 23.433911], [1.543931, 4.309305, 31.068345], [1.540888, 4.317929, 38.742181], [4.320206, 3.971359, 23.959877], [4.299506, 3.988619, 31.651941], [4.29692, 3.995813, 39.322089], [4.335703, 3.962876, 0.271372], [0.399112, 0.089747, 25.60785], [0.411758, 0.07783, 33.290277], [0.403688, 0.09875, 40.959797], [2.293377, 2.858123, 25.611175], [2.277129, 2.882369, 33.286193], [2.276158, 2.878546, 40.954263], [1.164741, 1.596594, 27.860351], [1.16173, 1.600327, 35.533681], [1.150817, 1.619914, 43.210762], [3.921846, 1.177464, 27.177117], [3.921656, 1.187816, 34.849098], [3.911232, 1.188021, 42.553381], [1.597639, 4.356067, 27.864168], [1.588561, 4.358351, 35.551264], [1.600128, 4.383241, 43.197788], [4.358059, 3.935262, 27.191221], [4.348488, 3.94584, 34.866682], [4.350856, 3.952616, 42.530124], [5.202614, 5.412399, 21.736642], [5.107481, 5.460013, 29.436438], [5.09846, 5.468338, 37.110085], [5.143951, 5.445704, 44.788019], [3.23592, 2.659968, 29.442625], [3.233089, 2.663798, 37.11417], [3.196925, 2.730119, 44.780208], [0.011946, 5.516277, 23.671834], [-0.004853, 5.531403, 31.365283], [-0.008599, 5.540433, 39.035393], [2.75889, 2.764007, 23.690062], [2.757147, 2.769403, 31.365283], [2.753912, 2.777056, 39.033741], [2.78564, 2.771324, 0.007717], [-0.002646, 5.530311, 27.522292], [-0.006891, 5.535084, 35.200181], [-0.004044, 5.541284, 42.872013], [2.761846, 2.766057, 27.527627], [2.755109, 2.773084, 35.200181], [2.749871, 2.786115, 42.867385], [2.789996, 5.37296, 25.584003], [2.786487, 5.373678, 33.273703], [2.784842, 5.384708, 40.951235], [5.483002, 2.607308, 25.594459], [5.472727, 2.616923, 33.277449], [5.471307, 2.623299, 40.946817], [2.761813, 0.0953, 21.742788], [2.72755, 0.164082, 29.452237], [2.723731, 0.172489, 37.12666], [2.738685, 0.168196, 44.798572], [0.041796, 2.923966, 29.450003], [0.037491, 2.929245, 37.122914], [0.025544, 2.917469, 44.831506]]}}, "run_times": ["r²SCAN relaxation of a strained layer in the DFT code, 2 runs (20 atoms): 47 to 53 s each on 16 vCPUs (AMD EPYC).", "r²SCAN bands and permittivity of a strained layer in the DFT code (20 atoms): 82 s on 16 vCPUs (AMD EPYC).", "r²SCAN, HSE06, dielectric-dependent hybrid and spin–orbit levels of a strained layer in the DFT code, 2 runs (20 atoms): 111 to 122 s each on 16 vCPUs (AMD EPYC).", "r²SCAN relaxation of a strained layer in the DFT code, 2 runs (20 atoms): 39 to 45 s each on 16 vCPUs (AMD EPYC).", "r²SCAN bands and permittivity of a strained layer in the DFT code (20 atoms): 458 s on 16 vCPUs (Intel Xeon).", "r²SCAN relaxation of the superlattice (120 atoms): 439 s on 16 vCPUs (Intel Xeon)."]}